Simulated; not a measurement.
{"formula": "MnTeS4", "space_group": "P2/m", "property": "one free layer's structure and bands, and the energy to peel it off the crystal", "method": {"name": "r²SCAN+rVV10, with HSE06 for the gap that is marked so", "program": "dft", "known_error": "Layers with moments or a Hubbard U are all but untested against measurement, and in our tests of r²SCAN+rVV10 on others its exfoliation energies lay within the wide scatter of measurements for three crystals and 35% under the one measurement for a fourth, the gaps of 11 monolayers were on average a fifth narrower than tunnelling spectra give on a substrate (which itself narrows them), and the ionisation energies of three dichalcogenides were within 0.15 eV of the usual values on a substrate, so that with the narrow gaps their affinities came out 0.4 to 0.6 eV too large, while wide-gap BN's ionisation energy was 1.5 eV too small. Those tests were all without HSE06."}, "notes": ["The gap is called direct or indirect in the zone of the layer's magnetic cell.", "Here k is in the reciprocal vectors of the layer's cell.", "The layer's other figures leave out spin–orbit coupling.", "The free layer keeps the order of spins that it has within the crystal, and no other was tried.", "The shortest contact between the crystal's layers is S–S.", "The layer was relaxed with about 14 Å of vacuum between its images, keeping its symmetry, and wasn't tested for distortions or unstable vibrations. Its cell is converged to about 0.3% by its stress, with any steps made between relaxations in fixed cells.", "The space group and the ground state are the bulk crystal's, as are the sizes of the errors in the later notes, though their warnings about the method hold for the layer too.", "The remaining notes are on the crystal's structure and ground state.", "r²SCAN+rVV10 can give a metal moments that are too large, or that the real one lacks, and can choose the wrong order."], "caution": "Some of these results are doubtful; see the notes after them.", "structure": {"free_layer": {"layer_group_in_its_standard_setting": "p2/m11", "cell": {"a": 3.55, "b": 12.599, "gamma": 90.0}, "columns": ["element", "x", "y", "height_Å", "moment_within_its_sphere_μB"], "atoms": [["Mn", 0.0, 0.0, 0.0, -2.87], ["Mn", 0.0, 0.5, 0.0, 2.87], ["Te", 0.5, 0.25, 0.0, 0.0], ["Te", 0.5, 0.75, 0.0, 0.0], ["S", 0.0, 0.3524, -1.438, -0.05], ["S", 0.0, 0.8525, -1.438, 0.05], ["S", 0.5, 0.0699, -1.324, 0.09], ["S", 0.5, 0.5699, -1.324, -0.09], ["S", 0.5, 0.4301, 1.324, -0.09], ["S", 0.5, 0.9301, 1.324, 0.09], ["S", 0.0, 0.1476, 1.438, 0.05], ["S", 0.0, 0.6475, 1.438, -0.05]], "relaxed_in": "r²SCAN+rVV10"}, "bulk_crystal": {"cell": {"a": 6.32, "b": 3.559, "c": 5.664, "beta": 91.52}, "sites": [["Mn", "1a", 0, 0, 0], ["Te", "1e", 0.5, 0.5, 0], ["S", "2m", 0.302, 0, 0.2543], ["S", "2n", 0.1349, 0.5, 0.7674]], "relaxed_in": "r²SCAN+rVV10", "starting_structure": "a calculated one from the Alexandria database"}}, "values": {"exfoliation_energy_meV_per_Å2": 18.6, "exfoliation_energy_meV_per_atom": 70, "layer_band_gap_eV": 0.12, "layer_gap_is_direct": false, "layer_least_direct_gap_eV": 0.32, "layer_valence_top_at": "Γ", "layer_conduction_bottom_at": "a point near k = (0.24, 0.48)", "layer_band_gap_hse06_eV": 0.23, "layer_band_gap_with_spin_orbit_eV": 0.11, "layer_ionisation_energy_eV": 5.45, "layer_electron_affinity_eV": 5.33, "layer_magnetic_order": "antiferromagnetic", "layer_thickness_between_outermost_nuclei_Å": 2.88, "layer_strain_when_freed_percent": -0.3, "layer_spacing_in_the_crystal_Å": 5.66, "shortest_contact_between_layers_Å": 3.44}, "ground_state": {"method": "r²SCAN+rVV10", "program": "dft", "energy_above_hull_meV_per_atom": 88, "magnetic_order": "antiferromagnetic"}, "notes_on_the_results": {"notes": ["Where the edges lie is less sure than the gap, since other valleys may come close.", "In HSE06, by the DFT code, at the same positions and without spin–orbit coupling, the layer's gap is 0.23 eV. The crystal's gap in HSE06 is 0.09 eV.", "In the DFT code's r²SCAN+rVV10, the layer's gap is 0.11 eV with spin–orbit coupling and 0.12 eV without. The gaps alone don't show whether it has inverted the bands. The run with the coupling was started with the spins along the layer's normal.", "The cell given is the layer's magnetic one, with 2 times the area of its chemical cell.", "r²SCAN can give a metal moments that the real one lacks, so the layer's may be false, and so may the gap that it has with them.", "The remaining notes are on the crystal's structure and ground state.", "The ground state's bands, in r²SCAN+rVV10, touch or overlap only slightly, and that functional can close a real gap."]}, "run_times": {"this_property": ["r²SCAN+rVV10 single point, 11 runs (12 atoms, spin-polarised): from 9 s (27 k-points, cell with vacuum) to 50 s (960 k-points) on 16 vCPUs (AMD EPYC), summing to 6.1 min.", "r²SCAN+rVV10 relaxation in a fixed cell, 4 runs (12 atoms, 80 k-points, spin-polarised, cell with vacuum, 4 steps): 15 to 28 s each on 16 vCPUs (AMD EPYC), summing to 92 s.", "r²SCAN+rVV10 single point with band energies, 7 runs (12 atoms, spin-polarised, cell with vacuum): from 16 s (27 k-points, bands at 30 k-points) to 40 s (27 k-points, bands at 77 k-points) on 16 vCPUs (AMD EPYC), summing to 2.9 min.", "HSE06 single point with band energies, 7 runs (12 atoms, 10 k-points, spin-polarised, cell with vacuum): from 37 s (bands at 5 k-points) to 47 s (bands at 10 k-points) on 32 vCPUs (AMD EPYC), summing to 4.8 min.", "HSE06 single point with band energies, 3 runs (12 atoms, 70 k-points, spin-polarised): from 39 s to 51 s (both of those: bands at 6 k-points) on 16 vCPUs (AMD EPYC), summing to 2.1 min.", "PBEsol+U single point, 12 runs (12 atoms, spin-polarised): from 7 s (12 k-points) to 17 s (4 k-points, cell with vacuum) on 4 vCPUs, summing to 2.1 min.", "PBEsol+U search for the lowest filling of the orbitals, 2 runs (12 atoms, spin-polarised, light settings): 10 s (12 k-points) and 43 s (4 k-points, cell with vacuum) on 4 vCPUs (AMD EPYC).", "r²SCAN+rVV10+SOC single point with band energies, 2 runs (12 atoms, 20 k-points, cell with vacuum): 28 s (with a search for the band edges over many further k-points) and 34 s (bands at 14 k-points) on 16 vCPUs (AMD EPYC).", "Together these used 6.4 vCPU-hours."]}}